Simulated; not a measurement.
{"formula": "V3GeN", "space_group": "Cmcm", "property": "surface energy and work function", "of": {"face": "(0 1 0)", "termination": "Ge, with 2 V at 1.32 Å beneath it as cut"}, "method": {"name": "r²SCAN on a slab", "program": "dft", "known_error": "In our r²SCAN tests, work functions were 0.2 eV too low on average and up to 0.7 (37 faces of 16 crystals), and five elements' mean surface energies within 21% of measurement; compounds' are untested."}, "notes": ["The surface stress is rough: in our test on one face of a metal, it went from 0.8 to 1.9 N/m with the mesh and the thickness.", "The cut isn't flat, but goes round some atoms.", "The cut breaks 34.2 V–Ge (2.56 to 2.57 Å) and 17.1 V–V (2.99 Å) bonds per nm², for the two new faces together.", "The slab is bare and stoichiometric. A learned potential (PET-OMat) chose its cut and starting positions, from which r²SCAN relaxed it. A reconstruction may have been missed, and no other thickness was tried."], "structure": {"cell": {"a": 3.031, "b": 10.037, "c": 7.709}, "sites": [["V", "4c", 0, 0.0359, 0.25], ["V", "8f", 0, 0.3734, 0.0459], ["Ge", "4c", 0, 0.7421, 0.25], ["N", "4a", 0, 0, 0]], "relaxed_in": "r²SCAN", "starting_structure": "a calculated one from the Materials Project", "slab": {"atoms": 30, "thickness_A": 15.1, "surface_cell": {"a": 3.03, "b": 7.71, "gamma": 90.0}}}, "values": {"surface_energy_J_per_m2": 2.35, "work_function_eV": 4.68, "tensile_surface_stress_averaged_over_directions_N_per_m": 1.6, "outer_atoms_move_out_from_slab_middle_A": {"Ge": -0.02}}, "ground_state": {"method": "r²SCAN", "program": "dft", "energy_above_hull_meV_per_atom": 15, "magnetic_order": "none"}, "run_times": {"this_property": ["The learned potential PET-OMat, first guess at the structure, which DFT may not use (10 atoms): 6 s on 4 vCPUs (Intel Xeon).", "The learned potential PET-OMat, screening and relaxations of candidate slabs, 3 runs (at most 112 atoms): from 41 s (1 face) to 3.7 min (14 faces) on 16 vCPUs (Intel Xeon), summing to 5.2 min.", "r²SCAN relaxation in a fixed cell, 3 runs (cell with vacuum): from 30 s (30 atoms, 60 k-points, 5 steps) to 56 s (50 atoms, 30 k-points, 6 steps) on 16 vCPUs (AMD EPYC), summing to 2.4 min.", "r²SCAN single point, 6 runs: from 21 s (10 atoms, 1,782 k-points) to 70 s (20 atoms, 198 k-points, cell with vacuum) on 16 vCPUs (AMD EPYC), summing to 4.2 min.", "Together these used 3.1 vCPU-hours.", "These runs were for 3 cuts of its faces together."]}}